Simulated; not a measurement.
{"formula": "BaAgZnF6", "space_group": "C2", "property": "piezoelectric response", "method": {"name": "r²SCAN, from the Berry phases and stresses of strained cells, the Born charges and the vibrations at Γ, at 0 K, with those charges from Berry phases, and with the electronic permittivity in HSE06, in its magnetic order", "program": "dft", "known_error": "In our tests of r²SCAN on three crystals like wurtzite, d₃₃ was 2 to 20% from the measured one, and a soft crystal's coefficients, or those whose electrons' and atoms' parts largely cancel, can be much further off; none of those tests was on a magnet."}, "notes": ["Perturbation theory here doesn't take r²SCAN with spin, so the electronic permittivity, on which k² and g rest in part, is HSE06's. In our tests HSE06's electronic permittivity was 5% below the measured one in MnO, and 7 to 25% below PBEsol+U's in four oxides.", "The coefficients are the independent ones of one domain, in Voigt's notation, with x along a and y in the plane of a and b. e is for a held strain, and d for a free crystal. Both change sign in the inverted crystal.", "The remaining notes are on the crystal's structure and ground state.", "r²SCAN can choose the wrong magnetic order, or give one to a crystal that really has none."], "caution": "Some of these results are doubtful; see the notes after them.", "structure": {"cell": {"a": 5.8, "b": 9.417, "c": 5.54, "beta": 92.41}, "sites": [["Ag", "2a", 0, 0, 0], ["Ba", "2b", 0, 0.3284, 0.5], ["Zn", "2a", 0, 0.6594, 0], ["F", "4c", 0.134, 0.827, 0.203], ["F", "4c", 0.1505, 0.5286, 0.2335], ["F", "4c", 0.197, 0.1571, 0.1901]], "relaxed_in": "r²SCAN", "starting_structure": "a calculated one from the Alexandria database"}, "values": {"largest_longitudinal_e_C_per_m2": 0.5, "largest_longitudinal_d_pC_per_N": null, "largest_shear_d_pC_per_N": null, "size_of_hydrostatic_d_pC_per_N": 3.8, "largest_longitudinal_g_mV_m_per_N": null, "largest_thickness_coupling_k2_percent": null, "largest_shear_thickness_coupling_k2_percent": null, "largest_clamped_film_e31f_C_per_m2": null, "largest_harvesting_figure_GPa": null, "e_C_per_m2": {"e14": -0.16, "e16": 0.38, "e21": 0.2, "e22": 0.34, "e23": 0.17, "e25": 0.01, "e34": -0.06, "e36": 0.49}, "d_pC_per_N": null, "elastic_constants_GPa": {"C11": 78.6, "C12": 47.4, "C13": 45.8, "C22": 88.7, "C23": 45.8, "C33": 63.2, "C44": 26.1, "C55": 26.8, "C66": 3.3, "C15": 8.0, "C25": -11.1, "C35": 1.1, "C46": -7.1}}, "ground_state": {"method": "r²SCAN", "program": "dft", "energy_above_hull_meV_per_atom": 60, "magnetic_order": "ferromagnetic", "kind_of_order_is_decided_in_this_method": false}, "notes_on_the_results": {"notes": ["Strain coefficients, for a free crystal, as calculated but too unsure to count: d₁₄ = 62.2, d₁₆ = 250, d₂₁ = 0.0, d₂₂ = 4.4, d₂₃ = −0.5, d₂₅ = 2.1, d₃₄ = 93.3 and d₃₆ = 349 pC/N.", "The longitudinal e is largest in size along (x, y, z) = (0.69, 0.69, 0.22), at +0.50 C/m². Of that, −0.06 comes from the electrons with the atoms held, and +0.56 from the atoms' shifts, to which the vibration at 45 cm⁻¹ (70% F and 19% Ba, by kinetic energy) gives +0.30.", "The coupling k² of a plate's longitudinal thickness vibration is too unsure to count as a result, since a strain or a vibration is so soft that a small error in its stiffness would change it by more than a quarter. A shear thickness vibration's k² is too unsure to count as a result, since a small error in the forces would change it by more than a quarter.", "A clamped film's transverse coefficient e₃₁,f is too unsure to count as a result, since a small error in the forces would change it by more than a quarter.", "The strain coefficients d are too unsure to count one by one, since together they would change by more than a quarter with C₁₁, C₂₂, … C₆₆ each 1 GPa stiffer and the vibrations stiffer by their likely error. Most of that change comes from the elastic constants. So stiffened, the largest longitudinal d would be 35.8 pC/N, a plate's largest voltage coefficient g would be 347 mV m/N and the largest shear coefficient would be 90.2 pC/N. The hydrostatic coefficient, which is the polarisation that an equal pressure on all sides gives, is less sensitive, and is 3.8 pC/N in size. For a field along the polar axis, in whichever sense gives the larger result, the least of the three principal strain coefficients is −1.4 pC/N.", "Those oversensitive figures came out as follows: the longitudinal k² 4.6%, the shear k² 63.2%, e₃₁,f 2.01 C/m², e₃₁,f²/ε 26.8 GPa, the largest longitudinal d 151.8 pC/N, a plate's largest g 797.1 mV m/N and the largest shear coefficient 391.5 pC/N.", "For comparison, the crystal was relaxed again and calculated wholly in PBEsol, with a U of 5 eV on Ag. Its volume there is 1.0% smaller. Its gap on the k-mesh is then 1.50 eV. That gives a largest longitudinal e of 0.34 C/m² and d of 16.3 pC/N, though a small error in the forces would change that d by more than a quarter. That relaxation, and any run in PBEsol with phonons or Berry phases, count in this record's times, but not in its values.", "The remaining notes are on the crystal's structure and ground state.", "The magnetic order is undecided, since the lowest states are too close to rank with confidence.", "The gap depends on the order: in r²SCAN and on the same k-points, another state, with opposed spins and no net moment, has a gap that is 0.05 eV wider.", "Without a U, the gap in r²SCAN of a compound with moments on an open d shell can be several times too narrow."]}, "run_times": {"this_property": ["r²SCAN finite-difference Γ-point phonons with their ground state, 2 runs (9 atoms, spin-polarised): 5.6 min (600 k-points) and 9.6 min (144 k-points) on 16 vCPUs.", "r²SCAN single point with Berry-phase polarisation, 37 runs (9 atoms, spin-polarised): from 9 s (6×6×6 k-mesh) to 41 s (7×7×7 k-mesh) on 16 vCPUs, summing to 15 min.", "r²SCAN single point with Berry-phase polarisation, 3 runs (9 atoms, 6×6×6 k-mesh, spin-polarised): 55 to 56 s each on 4 vCPUs (Intel Xeon), summing to 2.8 min.", "HSE06 single point (9 atoms, 60 k-points, spin-polarised): 20 s on 16 vCPUs (AMD EPYC).", "HSE06 DFPT permittivity and Born charges with their ground state (9 atoms, 60 k-points, further k-points of its own for the field's response, spin-polarised): 4.3 min on 32 vCPUs (Intel Xeon).", "PBEsol+U single point, 5 runs (9 atoms, spin-polarised): from 7 s (32 k-points, light settings) to 32 s (256 k-points) on 4 vCPUs (AMD EPYC), summing to 73 s.", "PBEsol+U search for the lowest filling of the orbitals, 2 runs (9 atoms, 3×3×3 k-mesh, spin-polarised, light settings): 8 to 9 s each on 4 vCPUs (AMD EPYC).", "PBEsol+U relaxation (9 atoms, 60 k-points, spin-polarised, 6 steps): 22 s on 4 vCPUs (AMD EPYC).", "PBEsol+U single point with band energies, 2 runs (9 atoms, 256 k-points, spin-polarised): 17 s (bands at 66 k-points) and 21 s (bands at 127 k-points) on 16 vCPUs (AMD EPYC).", "PBEsol+U single point with band energies (9 atoms, 256 k-points, bands at 10 k-points, spin-polarised): 26 s on 4 vCPUs (AMD EPYC).", "PBEsol+U DFPT Γ-point phonons, permittivity and Born charges with their ground state (9 atoms, 5×5×5 k-mesh, further k-points of its own for the field's response, spin-polarised): 68 s on 16 vCPUs (Intel Xeon).", "PBEsol+U single point with Berry-phase polarisation, 5 runs (9 atoms, 6×6×6 k-mesh, spin-polarised): 48 to 51 s each on 4 vCPUs (Intel Xeon), summing to 4.2 min.", "PBEsol+U single point with Berry-phase polarisation, 4 runs (9 atoms, 6×6×6 k-mesh, spin-polarised): 17 to 25 s each on 16 vCPUs (Intel Xeon), summing to 87 s.", "Together these used 12 vCPU-hours."]}}